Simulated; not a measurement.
{"molecule": "HfI3", "what": "The cross section and rate for the ionisation of hafnium triiodide by electrons, with its polarisability, in the gas", "formula": "HfI3", "about": "Each species is calculated as one molecule in vacuum, in its lowest form found. Molecules are chosen to fill series, and some have never been made.", "series": ["The ions of MI3, in the gas", "The ions of HfX3, in the gas", "The ions of HfCl₃₋ₙIₙ, in the gas", "The ions of HfIₙ, in the gas", "The ions of HfI₃₋ₙ(NMe2)ₙ, in the gas"], "method": {"structure": "The lowest form found of the neutral, a doublet, from starts that the learned potential OrbMol-v2 proposed. It was relaxed in ωB97X-D3(BJ), in PySCF.", "cross_section": "The binary-encounter-Bethe (BEB) model of Kim and Rudd (Phys. Rev. A 50, 3954), a formula with no fitted constant, on the binding and kinetic energies of Hartree–Fock orbitals from PySCF 2.15.1. Those are in def2-TZVP. The level with the largest share (100%) of the orbital that ωB97X-D3(BJ)'s ion lacks is moved to ωB97M-V's vertical ionisation energy, as is any that lies above that, and the others keep Hartree–Fock's energies, which are often too deep. The rates depend strongly on those levels, so they're rougher than the peak. It's the total over all the ions that a collision gives, but leaves out excitation followed by autoionisation. Orbitals of like energies are listed together. Atoms beyond Ne have that basis uncontracted, and SBKJC core potentials, after Huo and Kim (Chem. Phys. Lett. 319, 576). Ionisation from those cores is left out.", "on_G₀W₀'s_levels": "The same sum, on ωB97X-D3(BJ)'s orbitals in that basis, with their binding energies from PySCF's G₀W₀ (density-fitted, by analytic continuation), and with no level moved. Each estimates a band of the photoelectron spectrum, without spin–orbit coupling, though beyond about 20 eV a real band often breaks up into satellites. Levels that DFT puts deeper than 40 eV only keep DFT's energies, and are marked so. A level's make-up is Löwdin's, in the free atoms' orbitals. Each spin has levels of its own, which only roughly stand for the ion's multiplets.", "dipole_and_polarisability": "ωB97M-V without its VV10 term, in PySCF, with all electrons in x2c-TZVPPall and diffuse functions. The polarisability is the electronic part alone, from the dipole in small static fields."}, "checks_against_measurements": ["On 1 measured peak cross section of a transition metal's compound, BEB on Hartree–Fock's levels is off by 0.30 Å² (2.0%), but that is too few to judge. BEB on G₀W₀'s levels is off by 9.7%.", "The rates, and the cross sections away from the peak, aren't checked.", "On 23 measured first photoelectron bands of transition metals' compounds (mostly closed shells), G₀W₀ is off by a mean of 0.25 eV (2.6%) and at most 0.7 eV, which passes the limit of 5% that was set beforehand. Their deeper levels aren't checked.", "On 16 measured polarisabilities (of hydrides, halides, three metallocenes and OsO4), ωB97M-V is off by a mean of 0.31 Å³ (3.6%), which passes the limit of 6% that was set beforehand, as do its trends. It had no case like this one, so this counts as unchecked."], "vertical_ionisation_energy_eV": {"ωB97M-V": 7.49, "PBE0-D3(BJ)": 7.38, "r²SCAN-D4": 7.42, "B2GP-PLYP-D3(BJ)": 7.26, "CCSD(T)": 7.31}, "Hartree–Fock_orbitals_[binding_eV,kinetic_eV,electrons]": [[9.2, 28.8, 1, "moved to the ionisation energy"], [10.3, 13.4, 2], [10.8, 12.8, 6], [11.1, 12.7, 4], [11.8, 16.8, 4], [13.0, 14.6, 2], [24.4, 10.9, 6], [45.2, 44.5, 1], [46.5, 43.3, 4], [47.1, 42.9, 1], [83.1, 33.1, 2]], "BEB_cross_section_Å²": {"8 eV": 0.0705, "10 eV": 0.358, "12 eV": 1.86, "15 eV": 6.01, "20 eV": 11.2, "30 eV": 16.7, "50 eV": 19.5, "70 eV": 19.1, "100 eV": 17.5, "200 eV": 12.8, "500 eV": 7.04, "1000 eV": 4.16}, "its_peak": {"eV": 55, "Å²": 19.5}, "BEB_rate_coefficient_for_Maxwellian_electrons_m³_per_s": {"kT = 2 eV": {"value": 1.1e-15, "with_the_methods'_highest_and_lowest_ionisation_energies": [1.1e-15, 1.1e-15]}, "kT = 3 eV": {"value": 7.5e-15, "with_the_methods'_highest_and_lowest_ionisation_energies": [7.5e-15, 7.7e-15]}, "kT = 5 eV": {"value": 4.1e-14, "with_the_methods'_highest_and_lowest_ionisation_energies": [4.1e-14, 4.2e-14]}, "kT = 10 eV": {"value": 1.8e-13, "with_the_methods'_highest_and_lowest_ionisation_energies": [1.8e-13, 1.8e-13]}}, "on_G₀W₀'s_levels": {"G₀W₀_levels_[binding_eV,kinetic_eV,electrons,make-up]": [[7.6, 28.1, 1, "76% Hf 5d, 21% Hf 6s"], [9.9, 13.7, 2, "100% I 5p"], [10.5, 13.1, 10, "92% I 5p"], [11.2, 17.1, 4, "78% I 5p"], [12.3, 14.7, 2, "76% I 5p"], [21.0, 11.1, 6, "90% I 5s"], [42.1, 43.5, 3, "99% Hf 5p", "DFT's"], [42.6, 43.3, 3, "99% Hf 5p", "DFT's"], [74.6, 33.6, 2, "99% Hf 5s", "DFT's"]], "BEB_cross_section_Å²": {"8 eV": 0.0528, "10 eV": 0.351, "12 eV": 2.59, "15 eV": 7.12, "20 eV": 12.6, "30 eV": 18.5, "50 eV": 21.3, "70 eV": 20.8, "100 eV": 18.9, "200 eV": 13.7, "500 eV": 7.53, "1000 eV": 4.44}, "its_peak": {"eV": 54, "Å²": 21.3}, "BEB_rate_coefficient_for_Maxwellian_electrons_m³_per_s": {"kT = 2 eV": 1.3e-15, "kT = 3 eV": 8.8e-15, "kT = 5 eV": 4.8e-14, "kT = 10 eV": 2e-13}, "agreement": "Its first level, at 7.61 eV, is 1% above ωB97M-V's vertical ionisation energy without its spin–orbit shift. Its peak is 9% above that on Hartree–Fock's levels, and its rate at kT = 3 eV is 18% above theirs."}, "in_ωB97M-V": {"dipole_moment_D": 0.01, "mean_polarisability_Å³": 21.9}, "atoms_in_ωB97X-D3(BJ)_Å": "Hf 0.000 0.000 0.000; I 2.600 0.187 0.473; I -1.338 2.121 -0.856; I -1.253 -2.305 0.369", "run_times": ["ωB97X-D3(BJ) relaxations of a neutral species, with its vibrations, and its single points in four functionals and with spin–orbit coupling, and its ions at that structure, its Hartree–Fock orbitals and its dipole in small fields, in PySCF (4 atoms): 1,401 s on 8 vCPUs (AMD EPYC).", "ωB97X-D3(BJ) single points of a neutral and its cation, with the neutral's Hartree–Fock orbitals and G0W0 levels, in PySCF (4 atoms): 94 s on 8 vCPUs (Intel Xeon)."]}